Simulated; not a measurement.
{"formula": "Zr2CrRh", "space_group": "P4/mmm", "property": "orbital make-up of the electronic states", "method": {"name": "r²SCAN, with Löwdin's projections of the states", "program": "our DFT code", "known_error": "In our tests on 61 crystals, our DFT code and VASP agreed within 0.05 eV on a centre and 1 point on a share nine times in ten, but another choice of orbitals often changes a share by 10 to 60% of itself, and typically moves a centre by 0.1 eV, or by 0.3 for an early metal's d and 0.7 for a metal's p."}, "notes": ["Our DFT code projects the states on free atoms' orbitals, made orthogonal by Löwdin's method, and our own script averages over energy, so counts and shares are approximate.", "A shell's centre is the mean energy of the middle 80% of its filled states, over all its element's atoms, and its marks are the means around their 10% and 90% points. Its count includes its share of the bonds, so a formally empty shell has one too.", "Energies are from the Fermi level, and states are counted down to −12 eV, or −17 for Zr 4d and Cr 3d. A shell may have gaps between its marks, so its centre is a mean and needn't be a level. Weight in a distant band can pull a mark far out, and the centre too.", "Densities of states are of both spins, and are converged to about 5%, except beside narrow peaks and in dips. Those at the Fermi level are averaged over about 0.1 eV, so beside a steep edge they take in its tail.", "The rest of the states lies in shells that aren't named, such as most elements' outer s, or in no orbital, as between the atoms. Most metals' empty p shells aren't projected on, so their neighbours' counts and shares take in part of that weight.", "The remaining notes are on the crystal's structure and ground state.", "r²SCAN puts the magnetic metals Cr, Fe and Co too low in energy beside many of their compounds, so one that has been made can seem unstable, most of all where that element is among its competing phases.", "r²SCAN can give a metal moments that are too large, or that the real one lacks, and can choose the wrong order."], "values": {"filled_shells": {"Zr 4d": {"electrons_per_atom": 3.0, "centre_eV": -2.34, "lower_mark_eV": -4.2, "upper_mark_eV": -0.5}, "Cr 3d": {"electrons_per_atom": 5.1, "centre_eV": -1.77, "lower_mark_eV": -3.1, "upper_mark_eV": -0.6}, "Rh 4d": {"electrons_per_atom": 8.3, "centre_eV": -3.16, "lower_mark_eV": -4.3, "upper_mark_eV": -1.5}}, "states_at_the_fermi_level_per_eV_per_atom": 0.41, "mean_states_per_eV_per_atom_in_ranges_from_the_fermi_level": {"−1.5 to 0 eV": 0.84, "−0.3 to 0 eV": 0.51, "0 to 0.3 eV": 0.51, "0 to 1.5 eV": 1.01}, "shares_at_the_fermi_level_percent": {"Zr 4d": 39, "Cr 3d": 32, "Rh 4d": 13, "the rest": 15}, "states_at_the_fermi_level_per_eV_per_atom_of_its_element": {"Zr 4d": 0.32, "Cr 3d": 0.53, "Rh 4d": 0.22}}, "structure": {"cell": {"a": 3.261, "c": 6.594}, "sites": [["Zr", "2g", 0, 0, 0.2506], ["Cr", "1c", 0.5, 0.5, 0], ["Rh", "1d", 0.5, 0.5, 0.5]], "relaxed_in": "r²SCAN", "starting_structure": "a calculated one from the Alexandria database"}, "ground_state": {"method": "r²SCAN", "program": "our DFT code", "energy_above_hull_meV_per_atom": 86, "magnetic_order": "antiferromagnetic"}, "notes_on_the_results": {"notes": ["Within 1.5 eV of the Fermi level the density of states, per eV and atom and averaged over about 0.1 eV, is highest (1.35) at +0.90 eV. Within 1.5 eV of the Fermi level it is lowest (0.41) at the Fermi level."]}, "run_times": {"this_property": ["Our DFT code, r²SCAN single point with density of states (8 atoms, 363 k-points, 2,000-point k-mesh for the density of states, spin-polarised): 24 s on 16 vCPUs (Intel Xeon)."]}}